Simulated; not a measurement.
{"formula": "PdZn2Al", "space_group": "P4/mmm", "property": "orbital make-up of the electronic states", "method": {"name": "r²SCAN, with Löwdin's projections of the states", "program": "our DFT code", "known_error": "In our tests on 61 crystals, our DFT code and VASP agreed within 0.05 eV on a centre and 1 point on a share nine times in ten, but another choice of orbitals often changes a share by 10 to 60% of itself, and typically moves a centre by 0.1 eV, or by 0.3 for an early metal's d and 0.7 for a metal's p."}, "notes": ["Our DFT code projects the states on free atoms' orbitals, made orthogonal by Löwdin's method, and our own script averages over energy, so counts and shares are approximate.", "A shell's centre is the mean energy of the middle 80% of its filled states, over all its element's atoms, and its marks are the means around their 10% and 90% points. Its count includes its share of the bonds, so a formally empty shell has one too.", "In our tests against measurement (in arXiv:1505.05245 and arXiv:2007.11150), r²SCAN put the d states of Zn and Cd 1.6 to 3.2 eV too high.", "Energies are from the Fermi level, and states are counted down to −12 eV, or −17 for Zn 3d and Al 3p. A shell may have gaps between its marks, so its centre is a mean and needn't be a level. Weight in a distant band can pull a mark far out, and the centre too.", "Densities of states are of both spins, and are converged to about 5%, except beside narrow peaks and in dips. Those at the Fermi level are averaged over about 0.1 eV, so beside a steep edge they take in its tail."], "caution": "Some of these results are doubtful; see the notes after them.", "values": {"filled_shells": {"Pd 4d": {"electrons_per_atom": 9.5, "centre_eV": -4.07, "lower_mark_eV": -5.9, "upper_mark_eV": -2.4}, "Zn 3d": {"electrons_per_atom": 10.0, "centre_eV": -8.08, "lower_mark_eV": -8.6, "upper_mark_eV": -7.4}, "Al 3p": {"electrons_per_atom": 3.0, "centre_eV": -4.12, "lower_mark_eV": -8.5, "upper_mark_eV": -0.7}}, "states_at_the_fermi_level_per_eV_per_atom": 0.21, "mean_states_per_eV_per_atom_in_ranges_from_the_fermi_level": {"−1.5 to 0 eV": 0.29, "−0.3 to 0 eV": 0.23, "0 to 0.3 eV": 0.21, "0 to 1.5 eV": 0.27}, "shares_at_the_fermi_level_percent": {"Al 3p": 42, "Pd 4d": 13, "Zn 3d": 2, "the rest": 43}, "states_at_the_fermi_level_per_eV_per_atom_of_its_element": {"Pd 4d": 0.11, "Zn 3d": 0.007, "Al 3p": 0.36}}, "structure": {"cell": {"a": 3.777, "c": 3.949}, "sites": [["Pd", "1a", 0, 0, 0], ["Zn", "2e", 0, 0.5, 0.5], ["Al", "1c", 0.5, 0.5, 0]], "relaxed_in": "r²SCAN", "starting_structure": "a calculated one from the Alexandria database"}, "ground_state": {"method": "r²SCAN", "program": "our DFT code", "energy_above_hull_meV_per_atom": 78, "magnetic_order": "none"}, "notes_on_the_results": {"notes": ["Within 1.5 eV of the Fermi level the density of states, per eV and atom and averaged over about 0.1 eV, is highest (0.39) at the lower end of that range. Within 1.5 eV of the Fermi level it is lowest (0.18) at +0.55 eV.", "The rest of the states lies in shells that aren't named, such as most elements' outer s, or in no orbital, as between the atoms. At the Fermi level it is so large that the named shells are a poor description. Most metals' empty p shells aren't projected on, so their neighbours' counts and shares take in part of that weight."]}, "run_times": {"this_property": ["Our DFT code, r²SCAN single point with density of states (4 atoms, 900 k-points, 17×17×17 k-mesh for the density of states): 29 s on 4 vCPUs (Intel Xeon)."]}}